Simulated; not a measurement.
{"formula": "Rb2HgF4", "space_group": "I4/mmm", "property": "band gap under pressure", "method": {"name": "r²SCAN, from cells of slightly less and more volume with the shape and atoms relaxed, at 0 K", "program": "dft", "known_error": "In our tests of r²SCAN on nine mostly stiff crystals without moments, the gap's dE/d ln V was on average 1.0 eV from the measured one and its dE/dP 7 meV per GPa, though a soft crystal's error per GPa can be many times that."}, "notes": ["The slopes leave out spin–orbit coupling, which can change them.", "The remaining notes are on the crystal's structure and ground state.", "A real form can lie above another if it is made at high pressure or temperature. DFT can also misrank two forms, as r²SCAN puts rutile above anatase, and hcp Co above bcc.", "The gap of a halide in r²SCAN is typically 25 to 35% too narrow, by our tests.", "With spin–orbit coupling a gap in r²SCAN is usually too narrow, so it needn't be nearer the real one than the gap without."], "values": {"gap_slope_with_pressure_meV_per_GPa": -75.3, "gap_slope_with_log_volume_eV": 2.85, "least_direct_gap_slope_with_log_volume_eV": -1.05, "hydrostatic_bulk_modulus_GPa": 37.8}, "structure": {"cell": {"a": 4.582, "c": 13.748}, "sites": [["Rb", "4e", 0, 0, 0.3594], ["Hg", "2a", 0, 0, 0], ["F", "4c", 0, 0.5, 0], ["F", "4e", 0, 0, 0.1631]], "relaxed_in": "r²SCAN", "starting_structure": "a calculated one from the Materials Project"}, "ground_state": {"method": "r²SCAN", "program": "dft", "energy_above_hull_meV_per_atom": 6, "band_gap_eV": 2.41, "band_gap_with_spin_orbit_eV": 2.3, "magnetic_order": "none"}, "notes_on_the_results": {"notes": ["With 2% less and more volume (steps of 0.02 in ln V), and the shape and atoms relaxed, the pressure changes by +0.80 and −0.71 GPa, which is a bulk modulus of 37.8 GPa. Each 1% of volume changes a by 0.40% and c by 0.19%.", "The r²SCAN gap changes by −57 meV when squeezed and by +57 meV when stretched, so dE/d ln V is 2.85 eV and dE/dP is −75.3 meV per GPa.", "The least direct gap changes by +23 meV when squeezed and by −19 meV when stretched, so its dE/d ln V is −1.05 eV and its dE/dP is 27.8 meV per GPa.", "The remaining notes are on the crystal's structure and ground state.", "The crystal lies 6 meV per atom above another structure of this formula, one from our own calculations in space group Cmce."]}, "run_times": {"this_property": ["r²SCAN relaxation in a fixed cell, 5 runs (7 atoms, 256 k-points): from 9 s (1 step) to 14 s (4 steps) on 4 vCPUs (AMD EPYC), summing to 60 s.", "r²SCAN single point with band energies, 3 runs (7 atoms, 75 k-points, bands at 40 k-points): 7 s each on 4 vCPUs (AMD EPYC), summing to 21 s.", "Together these used 5.4 vCPU-minutes."]}}